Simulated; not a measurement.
{"formula": "TaNb2AlB8", "space_group": "P6/mmm", "property": "optical response and colour of a metal", "method": {"name": "r²SCAN", "program": "dft", "known_error": "In our tests on 21 metals, its reflectance near 633 nm missed the measured one by 4 percentage points in the median, but by 19 to 28 in copper, TiN and AuAl₂, and in an earlier test by 38 in VN."}, "notes": ["The spectrum is that of independent particles, without local fields or spin–orbit coupling. The free electrons' damping isn't calculated, but taken as 0.1 eV. The transitions between bands are smeared by 0.1 eV, and their lifetimes, which would smooth peaks and dips, are left out.", "A reflectance is a flat surface's at normal incidence, and the colour is that of its mirror reflection in daylight. They and ε are means over polarisations. The film is free-standing and has that mean ε, and the sunlight is AM1.5G. The sphere is far smaller than the wavelength, and a value for a range is a mean over photon energy. The dip is the lowest clear local minimum from 390 to 750 nm, and its place is only rough.", "The lowest plasmon is taken as the first energy at which ε₁ rises through zero with an ε₂ under 2, or under 5 if that zero is sharp. The strongest peak of energy loss can lie far higher. Over 8 eV ε₁ often grazes zero, so the plasmon can be many eV wide, and another zero could have counted. Its energy hasn't been tested against measurement."], "values": {"unscreened_plasma_energy_of_free_electrons_eV": 5.77, "least_unscreened_plasma_energy_over_polarisations_eV": 4.75, "polarisation_of_plasmon_and_onset": "across c", "lowest_plasmon_eV": 23.64, "interband_onset_eV": null, "reflectance_percent": {"450 nm": 51, "550 nm": 55, "633 nm": 61, "650 nm": 62}, "permittivity_at_633_nm": {"ε1": -6.2, "ε2": 22}, "dip_in_reflectance": {"wavelength_nm": 460, "reflectance_percent": 50}, "interband_ε2": {"0.5 eV": 64, "0.75 eV": 52, "1 eV": 37, "1.25 eV": 33, "1.5 eV": 28, "2 eV": 21, "3 eV": 15, "5 eV": 9.0}, "plasmonic_quality_−ε1/ε2_at_633_nm": 0.28, "colour_CIELAB": {"L*": 80, "a*": 3, "b*": 5, "C*": 5}, "sunlight_absorbed_by_an_opaque_piece_percent": 36, "daylight_through_a_10_nm_film_percent": 23, "width_of_hyperbolic_range_eV": 0.0, "absorption_of_a_small_sphere_in_water_um2_per_um3": {"400 to 700 nm": 15, "700 to 1350 nm": 4.2}, "mean_interband_ε2_from_800_to_2500_nm": 41}, "structure": {"cell": {"a": 3.052, "c": 13.481}, "sites": [["Ta", "1a", 0, 0, 0], ["Nb", "2e", 0, 0, 0.2451], ["Al", "1b", 0, 0, 0.5], ["B", "4h", "1/3", "2/3", 0.1234], ["B", "4h", "1/3", "2/3", 0.3802]], "relaxed_in": "r²SCAN", "starting_structure": "a calculated one, made by putting other elements into a structure from the Materials Project or the Crystallography Open Database and relaxing it with the learned potential PET-OMat"}, "ground_state": {"method": "r²SCAN", "program": "dft", "energy_above_hull_meV_per_atom": 55, "magnetic_order": "none"}, "notes_on_the_results": {"notes": ["The free electrons' plasma energy is 5.77 eV (6.2 across c and 4.7 along c). The plasmon is given for light polarised across c, where the crystal conducts best. That polarisation's ε₁ first rises through zero at 2.60 eV, but with an ε₂ of 12 that is too damped to count as a plasmon. The lowest zero that is sharp, or has little loss, is the plasmon at 23.64 eV.", "For light polarised across c, the ε₂ of the transitions between bands is already over 1 at 0.3 eV, the lowest energy that is looked at, so no onset is given. A clear window, in which it stays under 1 just above the plasmon, is looked for only where the plasmon lies under 5 eV.", "At 633 nm, depending on the polarisation, it reflects 59% across c and 65% along c, a contrast of 6 points.", "The absorption of a small sphere of it in water has no strong, clear peak between 0.5 and 5 eV, but rises to 45 μm² per μm³ by 5 eV. The sphere's plasmon needs ε₁ near −3.5 and a small ε₂.", "From 6.83 eV to 7.36 eV, ε₁ is negative for one polarisation and positive for another, and that is the widest of several such stretches. But to count as hyperbolic it has to be larger in size than ε₂ in both, and no such range is 0.05 eV wide. Within that stretch it comes nearest at 7.15 eV, where ε is 1.2 + 11i across c and −1.3 + 11i along c."]}, "run_times": {"this_property": ["r²SCAN single point with independent-particle optics (12 atoms, 784 k-points, 91 bands, k·p interpolation between the k-points): 61 s on 4 vCPUs (AMD EPYC)."]}}